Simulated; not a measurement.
{"formula": "La2C", "space_group": "Cmce", "property": "plasma frequency and Fermi velocity", "method": {"name": "r²SCAN+rVV10", "program": "Our DFT code and BoltzTraP2 26.3.1", "known_error": "In our tests on 28 metals, its plasma frequencies missed the measured ones by 13% in the median and were mostly too high, most of all in the magnets Fe and FeSn, at 1.7 and 2.6 times the measured."}, "notes": ["BoltzTraP2 interpolated the bands from 620 irreducible k-points. The sums over the Fermi surface are at 300 K, without spin–orbit coupling. The plasma frequency is Drude's, unscreened. All electrons are taken to have one mean free path λ, which isn't calculated. Correlations that make electrons heavier are left out."], "structure": {"cell": {"a": 3.712, "b": 6.461, "c": 13.764}, "sites": [["La", "8f", 0, 0.1642, 0.3947], ["C", "4a", 0, 0, 0]], "relaxed_in": "r²SCAN+rVV10", "starting_structure": "a calculated one from the Alexandria database"}, "values": {"plasma_frequency_eV": 3.24, "rms_fermi_velocity_1e5_m_per_s": 4.35, "resistivity_times_mean_free_path_1e-16_ohm_m2": 21.1, "lowest_plasma_frequency_eV": 2.51, "highest_plasma_frequency_eV": 3.57, "resistivity_times_mean_free_path_along_best_axis_1e-16_ohm_m2": 17.2, "resistivity_times_mean_free_path_along_worst_axis_1e-16_ohm_m2": 34.6}, "ground_state": {"method": "r²SCAN+rVV10", "program": "our DFT code", "energy_above_hull_meV_per_atom": 0, "magnetic_order": "none"}, "repeats": [{"of": "a sum over the Fermi surface", "report": ["Fermi surface at 300 K, on the structure that our DFT code relaxed, by BoltzTraP2 on VASP's bands in r²SCAN+rVV10 without spin–orbit coupling.", "The plasma frequency is 3.57 eV along b, 3.52 along a and 2.51 along c, with a root mean square of 3.24. The root-mean-square velocity is 4.35 × 10⁵ m/s. On its own k-mesh and at 300 K, this sum has 0.58 states per eV and atom at the Fermi level.", "With one mean free path for all electrons, the resistivity times that path is 17.2 × 10⁻¹⁶ Ω m² along b, 18.1 along a and 34.7 along c, with a harmonic mean of 21.1.", "Each run chooses its own uniform k-mesh, which here has 3,840 points, so part of any difference from another run may be the mesh's."], "run_times": {"this_calculation": ["BoltzTraP2, band interpolation and Boltzmann transport, 3 runs (6 atoms): from 2 s (5 bands, 96 irreducible k-points) to 3 s (5 bands, 620 irreducible k-points) on 4 vCPUs (AMD EPYC), summing to 8 s."]}}], "notes_on_the_results": {"notes": ["The plasma frequency is 3.57 eV along b, 3.52 along a and 2.51 along c, with a root mean square of 3.24. On their own k-mesh, these sums have 0.58 states per eV and atom at the Fermi level.", "The resistivity times λ is 17.2 × 10⁻¹⁶ Ω m² along b, 18.1 along a and 34.6 along c, with a harmonic mean of 21.1."]}, "run_times": {"this_property": ["Our DFT code, r²SCAN+rVV10 single point with band energies, 5 runs (6 atoms, 324 k-points): from 8 s (bands at 96 k-points) to 14 s (bands at 320 k-points) on 16 vCPUs (AMD EPYC), summing to 52 s.", "BoltzTraP2, band interpolation and Boltzmann transport, 3 runs (6 atoms, 4 bands): from 3 s (96 irreducible k-points) to 4 s (620 irreducible k-points) on 4 vCPUs, summing to 10 s.", "Together these used 15 vCPU-minutes."]}}